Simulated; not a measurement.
{"formula": "Rb2SrP4O12", "space_group": "I-4", "property": "band gap", "method": {"name": "HSE06, without phonons or spin–orbit coupling, but for the values that name the coupling", "program": "dft"}, "notes": ["Coordinates of k are in the reciprocal axes of the conventional cell."], "values": {"band_gap_eV": 7.56, "gap_type": "indirect", "valence_top_at": "zone-boundary point k = (0.5, 0.5, 0.5)", "conduction_bottom_at": "Γ", "least_direct_gap_eV": 7.63, "least_direct_gap_at": "Γ", "band_gap_with_spin_orbit_eV": 7.56}, "structure": {"cell": {"a": 7.609, "c": 10.291}, "sites": [["Rb", "4e", 0, 0, 0.1731], ["Sr", "2c", 0, 0.5, 0.25], ["P", "8g", 0.1583, 0.2128, 0.5302], ["O", "8g", 0.048, 0.8099, 0.5662], ["O", "8g", 0.1252, 0.6864, 0.0471], ["O", "8g", 0.1851, 0.7471, 0.3447]], "relaxed_in": "r²SCAN", "starting_structure": "a calculated one from the Materials Project"}, "ground_state": {"method": "r²SCAN", "program": "dft", "energy_above_hull_meV_per_atom": 0, "band_gap_eV": 6.48, "magnetic_order": "none"}, "notes_on_the_results": {"notes": ["Spin–orbit coupling doesn't change the gap in r²SCAN on this structure, and so is taken not to change HSE06's."], "on_the_method": {"known_error": "In our tests on 19 crystals other than halides to which it gave over 6 eV, HSE06 missed the measured gap, mostly an edge of absorption, by 0.65 eV on average, and was usually too narrow."}}, "run_times": {"this_property": ["HSE06 single point with band energies (19 atoms, 16 k-points, bands at 2 k-points): 36 s on 16 vCPUs (Intel Xeon).", "r²SCAN+SOC single point with band energies (19 atoms, 3×3×3 k-mesh, with a search for the band edges over many further k-points): 51 s on 16 vCPUs (Intel Xeon).", "Together these used 23 vCPU-minutes.", "Of these, the runs added for a study of the band edges with spin–orbit coupling (methods run: r²SCAN+SOC) used 14 vCPU-minutes.", "A calculation may also rest on runs that weren't added for it."]}}